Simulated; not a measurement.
{"formula": "Ba4AgSn3O12", "space_group": "Im-3m", "property": "altermagnetism and spin splitting", "method": {"name": "r²SCAN", "program": "dft", "known_error": "Its classing of a given order agreed with a second analysis for all 137 antiferromagnets in our tests, so it is as sure as the calculated order and structure."}, "notes": ["These values belong to the calculated collinear order, which may well not be the real one, and another order would have others.", "In the calculated order, spins are opposed in all of the Ag–Ag pairs at 7.17 Å and in none at 8.27 Å. The real crystal's pattern can be another.", "The values leave out spin–orbit coupling.", "The remaining notes are on the crystal's structure and ground state.", "Without a U, r²SCAN can turn an insulating oxide or halide with moments into a metal.", "r²SCAN can give a metal moments that are too large, or that the real one lacks, and can choose the wrong order."], "caution": "The crystal's structure or ground state is in some doubt; see the notes after the results.", "values": {"is_altermagnet": false, "largest_spin_moment_within_a_sphere_μB": 0.31}, "structure": {"cell": {"a": 8.275}, "sites": [["Ag", "2a", 0, 0, 0], ["Ba", "8c", 0.25, 0.25, 0.25], ["Sn", "6b", 0, 0.5, 0.5], ["O", "12d", 0.25, 0, 0.5], ["O", "12e", 0.2534, 0, 0]], "relaxed_in": "r²SCAN", "starting_structure": "a calculated one from the Alexandria database"}, "ground_state": {"method": "r²SCAN", "program": "dft", "energy_above_hull_meV_per_atom": 84, "magnetic_order": "antiferromagnetic"}, "notes_on_the_results": {"notes": ["It isn't an altermagnet, since a translation takes one spin's atoms to the other's, which makes the two spins' bands the same at every k-point. None of the orders that were searched is one.", "The remaining notes are on the crystal's structure and ground state.", "A distortion to a lower symmetry strains the crystal by up to 0.9% and shifts atoms by up to 0.05 Å, which is averaged out in the structure that is given."]}}